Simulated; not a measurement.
{"formula": "CuBC4N4", "space_group": "P-43m", "property": "lattice thermal conductivity", "of": {"temperature_K": 600}, "method": {"name": "the phonons' Boltzmann equation with three-phonon, four-phonon and isotope scattering, and wave-like tunnelling between branches, on forces from r²SCAN", "program": "The DFT code, phono3py 4.13 and FourPhonon 1.3, with our own scripts for the force constants", "known_error": "In our tests near 300 K, some in PBEsol, crystals that were too anharmonic for this method or had imaginary modes came out at 0.3 to 4 times the measured value."}, "notes": ["Wavevectors q are in the reciprocal axes of the conventional cell.", "The remaining notes are on the crystal's structure and ground state.", "The gap in r²SCAN is typically 20 to 30% too narrow, by our tests."], "caution": "Some of these results are doubtful; see the notes after them.", "structure": {"cell": {"a": 5.385}, "sites": [["Cu", "1a", 0, 0, 0], ["B", "1b", 0.5, 0.5, 0.5], ["C", "4e", 0.3303, 0.3303, 0.3303], ["N", "4e", 0.2067, 0.2067, 0.2067]], "relaxed_in": "r²SCAN", "starting_structure": "a measured one from the Crystallography Open Database"}, "values": {"conductivity_W_per_m_K": null}, "ground_state": {"method": "r²SCAN", "program": "dft", "energy_above_hull_meV_per_atom": 492, "magnetic_order": "none"}, "notes_on_the_results": {"notes": ["The conductivity isn't settled, since the calculation gives its phonons a mean width of 39.8% of their frequencies, counting none as over 100%, which is too wide for the method, whose limit is 8%. That width may be the method's error, since the crystal has stiff bonds, with phonons up to 2308 cm⁻¹, and where such bonds swing, as in a molecular ion, this method can overstate four-phonon scattering. Without four-phonon scattering, whose calculated rates are unsure once they are so high, the mean width would be 4.7%. The fitted force constants give no imaginary phonon.", "The solution itself came to 1.90 W/(m K), as a mean over directions. That and the figures below may be far off, and count as no values. In our tests, crystals that were too anharmonic mostly came out at 0.4 to 0.9 times their measured conductivities, but CuI at 4 times. The force constants were fitted to the forces in 68 randomly displaced supercells, with Born charges found by perturbation theory with r²SCAN.", "The heat capacity is 2.15 MJ/(m³ K). In displacements as large as classical thermal motion's, the cubic forces are 23% of the harmonic ones. The strongest bonds set that figure, which says little of a loosely held atom. Over all the modes, most of which carry little heat, the phonons' widths are on average 39.8% of their frequencies, and would be 4.7% without four-phonon scattering. Four-phonon collisions make 71% of the scattering of those that carry the heat.", "Half of the heat is carried by phonons below 62 cm⁻¹, and nine tenths below 166, in a spectrum that reaches 2308 and whose widest gap runs from 964 to 2283. Half is carried by free paths of over 0.81 nm, in modes that hold 2.2% of the heat capacity. Half is carried by phonons that are faster than 2.8 km/s, and half by those that live longer than 0.31 ps. These medians follow whichever modes still carry the heat, so more scattering can raise them.", "By frequency, in steps of 20 cm⁻¹ from zero, the shares of the heat are 6, 10, 32, 8, 9, 14, 6, 1, 6 and 3%, with 4% above 200. By branch, counted from the lowest at each wavevector, the first 6 carry 11, 17, 36, 8, 8 and 7%, and the other 24 together 13%.", "These are the 8 modes with the largest shares of the heat on this mesh of 729 wavevectors, each with its number of equivalent wavevectors, its frequency, speed and lifetime, and their joint share: branch 3 at q = (1/9, 0, 0), ×6, 44 cm⁻¹, 6.2 km/s, 3.4 ps, 15.5%; branch 3 at q = (1/9, 1/9, 0), ×12, 62 cm⁻¹, 5.6 km/s, 0.87 ps, 5.5%; branch 3 at q = (4/9, 4/9, 4/9), ×8, 49 cm⁻¹, 5.3 km/s, 2.0 ps, 5.5%; branch 1 at q = (1/9, 1/9, 0), ×12, 16 cm⁻¹, 1.6 km/s, 4.7 ps, 2.4%; branch 1 at q = (1/9, 0, 0), ×6, 17 cm⁻¹, 2.3 km/s, 3.1 ps, 1.9%; branch 2 at q = (1/9, 0, 0), ×6, 17 cm⁻¹, 2.3 km/s, 3.1 ps, 1.9%; branch 2 at q = (2/9, 2/9, 1/9), ×24, 38 cm⁻¹, 3.2 km/s, 0.49 ps, 1.5%; branch 2 at q = (2/9, 1/9, 1/9), ×24, 33 cm⁻¹, 2.7 km/s, 0.68 ps, 1.5%. The modes nearest Γ also stand for the longer waves that the mesh misses, so their shares, and those of the lowest frequencies, depend on the mesh. The four-phonon rates are sampled at random, so the lifetime and share of a mode that is scattered mostly that way can be far off.", "It would be 99% higher without four-phonon scattering, the same with one isotope of each element, and the same by relaxation times, which treat every collision as resisting the flow. Tunnelling between modes gives 82% of it, or 1.6 W/(m K), which is left out of the shares of the heat above. Our own correction for the longest sound waves, which phono3py's mesh samples poorly, gives 2% of the conductivity. In grains of 100 nm, whose walls scatter every phonon, it is 1.88 W/(m K), or 99% as much. Of the heat in those grains, tunnelling aside, half is carried below 62 cm⁻¹ and nine tenths below 166, and the lowest three branches carry 62%. Tunnelling isn't calculated again for the mean values without four-phonon scattering, with one isotope of each element and in grains, but is held at 1.6 W/(m K).", "By the fitted force constants, the lowest optical mode at Γ is 88 cm⁻¹, with 71% of its kinetic energy on N and 29% on C; and the lowest mode of the waves that double the cell, at R, is 29 cm⁻¹, with 38% of its kinetic energy on Cu, 29% on N and 26% on C. Under 40 cm⁻¹ the fit can be off by tens of cm⁻¹, and can hide a weak instability.", "At 600 K its phonons are strongly damped. Heat then also shifts their frequencies, which is left out, and can change the value by a third or more. The widths and the four-phonon share may be too high, and the conductivity too low, since the crystal has stiff bonds, with phonons up to 2308 cm⁻¹, and where such bonds swing, as in a molecular ion, this method can overstate four-phonon scattering.", "A separate calculation of its harmonic spectrum, by frozen waves, found no imaginary mode at its own wavevectors."]}, "run_times": {"this_property": ["Drawing of randomly displaced supercells: 1 s on 4 vCPUs (AMD EPYC).", "r²SCAN single point, 64 runs: from 9 s (30 atoms, 2×2×2 k-mesh) to 23 s (50 atoms, 6 k-points) on 4 vCPUs (AMD EPYC), summing to 16 min.", "r²SCAN single point, 8 runs: from 9 s (40 atoms, 12 k-points) to 17 s (50 atoms, 9 k-points) on 16 vCPUs, summing to 93 s.", "r²SCAN DFPT permittivity and Born charges with their ground state (10 atoms, 54 k-points, further k-points of its own for the field's response): 10 s on 4 vCPUs (AMD EPYC).", "phono3py and FourPhonon, phonon Boltzmann transport with three-phonon scattering and randomly sampled four-phonon processes, after a fit of force constants to given forces (10 atoms, 729 three-phonon q-points): 50 s on 16 vCPUs (Intel Xeon).", "Together these used 1.7 vCPU-hours."]}}